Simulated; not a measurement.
{"formula": "Ga7AlSb8", "space_group": "F-43m", "property": "barrier to an ion's migration", "of": {"ion": "Sb", "charge": -3, "mechanism": "vacancy", "path": "the easiest"}, "method": {"name": "r²SCAN+rVV10 in a supercell, on paths from nudged elastic bands in the learned potential PET-MAD", "program": "The DFT code, with UPET 0.3.1 and ASE 3.30 for the paths", "known_error": "Ions with a charge of over 2, whose supercells err more, weren't tested against measurements, but plain r²SCAN missed 15 measured barriers of other vacancies by 0.12 eV on average."}, "notes": ["Within one search, any second potential only recalculates the energies, with no atom moved, and its figures aren't given here.", "The values leave out spin–orbit coupling.", "The remaining notes are on the crystal's structure and ground state.", "Without spin–orbit coupling, a narrow gap in r²SCAN+rVV10 of a compound of Sb, Te, Hg or Tl can be too wide as well as too narrow.", "With spin–orbit coupling a gap in r²SCAN+rVV10 is usually too narrow, so it needn't be nearer the real one than the gap without."], "caution": "Some of these results are doubtful; see the notes after them.", "structure": {"cell": {"a": 12.222}, "sites": [["Ga", "4a", 0, 0, 0], ["Ga", "24g", 0.0002, 0.25, 0.25], ["Al", "4b", 0.5, 0.5, 0.5], ["Sb", "16e", 0.3746, 0.3746, 0.3746], ["Sb", "16e", 0.875, 0.875, 0.875]], "relaxed_in": "r²SCAN+rVV10", "starting_structure": "an ordered model of a disordered alloy, made by putting other elements into a structure from the Materials Project or the Crystallography Open Database and relaxing it with the learned potential PET-OMat"}, "values": {"barrier_eV": null}, "ground_state": {"method": "r²SCAN+rVV10", "program": "dft", "energy_above_hull_meV_per_atom": 1, "magnetic_order": "none"}, "notes_on_the_results": {"notes": ["No barrier is given, since with the charge of Sb as a simple ion, the vacancy's supercell has no gap left, so either that isn't its charge or the supercell is too small.", "The search ran in the learned potential PET-MAD, in a supercell of 64 atoms that repeats every 12.2 Å, with the crystal's lattice held. The vacancy is made by removing Sb³⁻, against a uniform background charge. A real vacancy may take a lower charge than that.", "As the potential relaxes it in this supercell, without DFT, the vacancy is lowest at Sb1 (1 atom of Al has moved 1.5 Å). It is 0.16 eV higher at Sb2. In r²SCAN+rVV10, Sb2 is the lowest, and Sb1 is 0.13 eV higher.", "Energies are counted from the vacancy's lowest form, and the potential's values, in the same supercell, are in brackets. Those come from structures that the potential relaxed and DFT didn't. The vacancy's hop calculated in r²SCAN+rVV10 is one from Sb2 to Sb1, of 4.32 Å along ⟨110⟩, with its saddle at 1.78 eV (2.29).", "The potential's own energies, on structures that it relaxed and DFT didn't, give 2.29 eV in this supercell. Taken as they stand, DFT's give a path in all three directions at 1.78 eV. That figure fails a check, so it may be far off, and doesn't count as a value.", "The potential's own figures are also in doubt, since the vacancy's forms shift against each other by 0.18 eV between supercells of 64 and 256 atoms."]}, "run_times": {"this_property": ["The learned potential PET-MAD, relaxations and nudged elastic bands for a vacancy's hops (63 atoms, at least 4 paths, minima and saddles relaxed again with 255 atoms): 4.3 min on 16 vCPUs (Intel Xeon).", "The learned potential PET-MAD, finite-difference Hessian to precondition DFT's steps, 3 runs (63 atoms): 53 to 57 s each on 4 vCPUs (AMD EPYC), summing to 2.8 min.", "r²SCAN+rVV10 single point, 10 runs (63 atoms, 4 k-points, charged cell): 15 to 30 s each on 16 vCPUs (AMD EPYC), summing to 3.5 min.", "Together these used 2.3 vCPU-hours."]}}